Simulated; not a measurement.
{"formula": "CsRbGeO2S", "space_group": "C2/m", "property": "effective masses", "method": {"name": "r²SCAN without spin–orbit coupling or phonons, as the bare bands' conductivity masses, averaged over each edge's carriers at 300 K", "program": "The DFT code and BoltzTraP2 26.3.1", "known_error": "In our tests against HSE06 with spin–orbit coupling, r²SCAN's mean masses were 8% off for the electrons of 12 semiconductors and 13% off for the holes of nine, which were mostly too light."}, "notes": ["A carrier's mass is the harmonic mean over directions.", "The distance to the next band is the least at one k-point, among the states within 0.1 eV of the edge.", "Coordinates of k are in the reciprocal axes of the conventional cell.", "The remaining notes are on the crystal's structure and ground state.", "The gap in r²SCAN is typically 20 to 30% too narrow, by our tests."], "values": {"electron_mass_mₑ": 0.42, "electron_masses_by_direction_mₑ": {"at 4° from c": 0.31, "at 4° from the normal to the bc plane": 0.51, "along b": 0.52}, "electron_density_of_states_mass_mₑ": 0.42, "effective_density_of_conduction_states_at_300_K_per_cm3": 6.9e+18, "conduction_bottom_at": "Γ", "distance_to_the_next_conduction_band_eV": 1.23, "hole_mass_mₑ": 1.8, "hole_masses_by_direction_mₑ": {"along b": 1.0, "at 5° from the normal to the ab plane": 2.0, "at 5° from a": 6.3}, "hole_density_of_states_mass_mₑ": 2.1, "effective_density_of_valence_states_at_300_K_per_cm3": 7.7e+19, "valence_top_at": "zone-boundary point k = (1, 0, 0)", "distance_to_the_next_valence_band_eV": 0.1}, "structure": {"cell": {"a": 12.363, "b": 6.571, "c": 9.297, "beta": 128.01}, "sites": [["Cs", "4i", 0.2475, 0, 0.8606], ["Rb", "4i", 0.4432, 0, 0.6326], ["Ge", "4i", 0.116, 0, 0.1723], ["O", "4g", 0, 0.1946, 0], ["O", "4i", 0.2743, 0, 0.2208], ["S", "4i", 0.1065, 0, 0.3963]], "relaxed_in": "r²SCAN", "starting_structure": "a calculated one from the Open Quantum Materials Database"}, "ground_state": {"method": "r²SCAN", "program": "dft", "energy_above_hull_meV_per_atom": 23, "magnetic_order": "none"}, "run_times": {"this_property": ["r²SCAN single point with band energies, 6 runs (12 atoms, 36 k-points): from 4 s (bands at 58 k-points) to 21 s (bands at 320 k-points) on 16 vCPUs, summing to 56 s.", "BoltzTraP2, band interpolation and Boltzmann transport (12 atoms, 5 bands, 629 irreducible k-points): 28 s on 4 vCPUs (AMD EPYC).", "Together these used 17 vCPU-minutes."]}}